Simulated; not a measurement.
{"formula": "K2NaMnCl6", "space_group": "I4/m", "property": "relaxed structure and formation energy", "method": {"name": "r²SCAN+U+rVV10 (U = 1.7 eV on Mn)", "program": "dft", "known_error": "On oxides and halides with a U in our tests, it missed measured formation enthalpies by 0.03 eV per atom and volumes by 2% on average. Its competing phases and elements may have used any of our builds. Put on one zero, their energies agreed within 0.13 meV per atom in nine of ten, but about one magnetic run in fifty ended in another state."}, "notes": ["A learned potential took the relaxation's first steps, and DFT finished it. No distortion of lower symmetry was looked for, except any that an order of spins or orbitals brings, so the crystal may be unstable against one.", "The hull is built from a list of measured and predicted phases of these elements, in the same method. Most of those were relaxed by a learned potential and then loosely by DFT, which in a few left the potential's cell as it was.", "The energies of the metals with a U, and of O₂, F₂ and Cl₂, each have a shift that is fitted to measured formation enthalpies.", "A label such as Cl1 counts that element's sites, in the structure's order.", "The formation energy is relative to bcc K, bcc Na, Mn's fitted energy and Cl₂'s fitted energy.", "Our list of phases has no other structure of this formula, so none was compared.", "In our tests on five chlorides and bromides, the gap in r²SCAN with a U was up to 1.5 eV too narrow.", "r²SCAN+U+rVV10 can choose the wrong magnetic order, or give one to a crystal that really has none."], "caution": "Some of these results are doubtful; see the notes after them.", "values": {"formation_energy_eV_per_atom": -1.842, "energy_above_hull_meV_per_atom": 18, "band_gap_eV": 0.73, "gap_is_direct": false, "least_direct_gap_eV": 0.9, "density_g_per_cm3": 2.47, "volume_Å3_per_atom": 24.84, "magnetic_order": "ferromagnetic", "kind_of_order_is_decided_in_this_method": true, "net_moment_μB_per_formula_unit": 4.0, "dimensions_of_bonding": 3, "is_polar": false, "nearest_neighbours_Å": {"Mn–Cl": 2.3, "Na–Cl": 2.69, "K–Cl": 3.21}, "neighbours": {"K": "8 Cl (4 at 3.21 and 4 at 3.42 Å) [4 more Cl at 4.04 Å]", "Na": "6 Cl (4 at 2.69 and 2 at 2.71 Å) [NaCl₆ octahedron]", "Mn": "6 Cl (4 at 2.30 and 2 at 2.61 Å) [MnCl₆ octahedron, uneven bonds]", "Cl1": "1 Mn at 2.61 Å, 1 Na at 2.71 Å and 4 K at 3.42 Å", "Cl2": "1 Mn at 2.30 Å, 1 Na at 2.69 Å and 2 K at 3.21 Å"}, "lowest_mixture_of_other_formulas": [{"formula": "K2MnCl6", "space_group": "Fm-3m", "share_of_atoms": 0.45, "formation_energy_eV_per_atom": -1.639, "structure_is_from": "the Materials Project"}, {"formula": "NaCl", "space_group": "Fm-3m", "share_of_atoms": 0.2, "formation_energy_eV_per_atom": -2.091, "structure_is_from": "the Materials Project"}, {"formula": "K4MnCl6", "space_group": "R-3c", "share_of_atoms": 0.183, "formation_energy_eV_per_atom": -2.097, "structure_is_by_analogy": true}, {"formula": "KMnCl3", "space_group": "Pnma", "share_of_atoms": 0.167, "formation_energy_eV_per_atom": -1.919, "structure_is_from": "the Materials Project"}], "energy_above_that_mixture_meV_per_atom": 18}, "structure": {"cell": {"a": 6.835, "c": 10.634}, "sites": [["K", "4d", 0, 0.5, 0.25], ["Na", "2a", 0, 0, 0], ["Mn", "2b", 0, 0, 0.5], ["Cl", "4e", 0, 0, 0.2548], ["Cl", "8h", 0.2062, 0.3348, 0]], "relaxed_in": "r²SCAN+U+rVV10 (U = 1.7 eV on Mn)", "before_relaxation": {"source": "a calculated one from the Open Quantum Materials Database", "space_group": "I4/m", "cell": {"a": 6.92, "c": 10.739}, "sites": [["K", "4d", 0, 0.5, 0.25], ["Na", "2a", 0, 0, 0], ["Mn", "2b", 0, 0, 0.5], ["Cl", "4e", 0, 0, 0.2544], ["Cl", "8h", 0.21, 0.3395, 0]]}}, "notes_on_the_results": {"notes": ["Through its 6 Cl, Na shares corners with 6 Mn. Through its 6 Cl, Mn shares corners with 6 Na. That count leaves out K.", "Occupations of the d shells' natural orbitals, out of 1 for each spin, with U = 1.7 eV on Mn: Mn, majority 1.00 × 3, 0.99, 0.59 and minority 0.25, 0.15, 0.07, 0.05 × 2.", "The electrons with a U may settle in several states, and this is the lowest that a search found in this cell.", "The band gap is indirect, from Γ to the zone-boundary point k = (0.5, 0.5, 0.5). Both edges of the gap belong to the majority spin. The least direct gap within one spin lies at the zone-boundary point k = (0.5, 0.5, 0.5). Here k is in the reciprocal axes of the conventional cell."]}, "run_times": {"relaxation_and_ground_state": ["The learned potential PET-OMat, first guess at the structure, which DFT may not use (10 atoms): 10 s on 4 vCPUs (AMD EPYC).", "r²SCAN+U+rVV10 single point, 8 runs (10 atoms, spin-polarised): from 7 s (3×3×3 k-mesh, light settings) to 22 s (108 k-points, light settings) on 4 vCPUs (Intel Xeon), summing to 2.0 min.", "r²SCAN+U+rVV10 single point, 10 runs (spin-polarised): from 4 s (20 atoms, 36 k-points, light settings) to 60 s (20 atoms, 128 k-points) on 16 vCPUs, summing to 3.7 min.", "r²SCAN+U+rVV10 search for the lowest filling of the orbitals, 2 runs (10 atoms, 16 k-points, spin-polarised, light settings): 17 to 25 s each on 4 vCPUs (Intel Xeon).", "r²SCAN+U+rVV10 relaxation (10 atoms, 75 k-points, spin-polarised, 5 steps): 7 s on 16 vCPUs (AMD EPYC).", "r²SCAN+U+rVV10 single point with band energies, 2 runs (10 atoms, 256 k-points, spin-polarised): 12 s (bands at 7 k-points) and 23 s (bands at 78 k-points) on 16 vCPUs (Intel Xeon).", "Together these used 82 vCPU-minutes."]}}